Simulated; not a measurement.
{"formula": "CaZrO3", "space_group": "Pnma", "property": "point defect", "of": {"defect": "Ca on Zr's site"}, "method": {"name": "HSE06 supercell at one k-point, with the atoms relaxed from where r²SCAN left them after a search in PBEsol, and corrected for its size, with r²SCAN's changes of energy in a larger supercell of 200 atoms", "program": "VASP 6.6.1, with our DFT code for the band gap and the permittivities, and pydefect 0.10.1 for the correction", "known_error": "This sort of defect wasn't checked systematically, but donors' levels deeper than 0.1 eV were 0.3 eV from measured ones on average, and anion vacancies' 0.5 eV; it binds localised holes less deeply than our study in r²SCAN, by up to 2 eV in the widest gaps; those tests had no larger supercell and no relaxation in the hybrid."}, "notes": ["Charges from +4 to −2 were calculated, in a supercell of 80 atoms whose images lie 11.2 Å apart. There, at one mean-value k-point, away from Γ, VASP relaxed 52 defect structures with PBEsol, and then, with r²SCAN, the best at each charge that the defect held. A relaxation stops, often at its first step in the second functional, once it is predicted to gain under 4 meV more in the first or 8 meV in the second, and that gain is counted. One that runs out of steps may have up to 50 meV left. The size correction (after Kumagai and Oba) uses a static permittivity of 29 to 53 by axis.", "This Ca has no valence electron left to give once the defect's charge is −2, so at +2 the further holes are on the host's atoms, some of which may have formed a new bond. Only the nearest neighbours are listed, so longer bonds may be left out.", "The remaining notes are on the crystal's structure and ground state.", "The gap in r²SCAN is typically 20 to 30% too narrow, by our tests."], "caution": "Some of these results are doubtful; see the notes after them.", "structure": {"cell": {"a": 5.771, "b": 8.013, "c": 5.579}, "sites": [["Ca", "4c", 0.0516, 0.25, 0.4862], ["Zr", "4a", 0, 0, 0], ["O", "4c", 0.4583, 0.25, 0.6078], ["O", "8d", 0.2002, 0.5573, 0.6975]], "relaxed_in": "r²SCAN", "starting_structure": "a measured one from the Crystallography Open Database"}, "values": {"host_band_gap_eV": 5.66, "stable_charges": null, "transition_levels": [{"charges": "+3/+2", "above_valence_band_eV": 0.69, "below_conduction_band_eV": 4.97}, {"charges": "+2/-2", "above_valence_band_eV": null, "below_conduction_band_eV": null}]}, "ground_state": {"method": "r²SCAN", "program": "our DFT code", "energy_above_hull_meV_per_atom": 0, "magnetic_order": "none"}, "notes_on_the_results": {"notes": ["VASP then relaxed the perfect cell and eight of the defect's structures in HSE06, on the same lattice. The perfect cell's atoms moved by up to 0.01 Å, which gained 0.03 eV, and the defect's structures were given the same moves beforehand. The valence-band top is the perfect cell's highest level, moved by r²SCAN's step from its k-point to the true top. The gap of 5.66 eV is HSE06's by our DFT code on r²SCAN's structure, plus the 0.02 eV by which relaxing widened it at the cell's k-point.", "With r²SCAN, VASP also relaxed the states that are stable or nearly so in a larger supercell, of 200 atoms whose images lie 14.9 Å apart, and corrected them likewise. That changed their energies by +0.01 eV at +2, −0.01 eV at 0, −0.02 eV at −1 and −0.01 eV at −2. HSE06 wasn't run in that cell, and its energies at those charges are given the same changes.", "As the Fermi level rises through the gap, the defect's charge seems to go from +3 to +2, then −2. (+3/+2) lies 0.69 eV above the valence-band top and 4.97 eV below the conduction-band bottom. (+2/−2) isn't settled: at a charge of +1, its electron might trap itself in so polar a crystal, and no distortion that would trap it was calculated. Whatever that state's energy, the charges +2 and 0 cross 1.10 eV above the valence-band top and 4.56 eV below the conduction-band bottom. The charge of −2 may not be stable at all, since the state at a charge of +1 may lie lower.", "Counting from the valence-band top, the study from r²SCAN's energies, in HSE06's gap of 5.64 eV on r²SCAN's structure, has (+2/−1) unsettled at 0.90 eV; (−1/−2) at 1.31 eV. That study's energy at a charge of −1 isn't plain r²SCAN's, whose self-interaction tends to spread a carrier. The trapped hole's energy is taken from its orbital, as calculated in the same structure without that carrier.", "At a charge of −2, it has 6 O at 2.27 Å, where Zr had 6 O at 2.10 Å. At a charge of +2, it has 6 O at 2.19 to 2.59 Å, where Zr had 6 O at 2.10 Å, and one O atom has moved 1.9 Å off its site. At a charge of +3, with one unpaired electron and 74% of the atoms' spin on one O, it has 6 O at 2.17 to 2.61 Å, where Zr had 6 O at 2.10 Å, and one O atom has moved 1.9 Å off its site.", "At a charge of 0 it can rearrange, but the best such structure that was found misses being stable by 0.01 eV where it comes nearest: it has 6 O at 2.17 to 2.27 Å, where Zr had 6 O at 2.10 Å, and 2 O atoms have moved 0.7 to 0.9 Å off their sites.", "The defect's own relaxation in HSE06 gained 0.26 eV at +4, 0.42 eV at +3, 0.08 eV at +2, 0.02 eV at 0, 0.02 eV at −1 and 0.01 eV at −2. With self-interaction taken out, the study in r²SCAN traps a hole 1.31 eV from the valence-band top, at a charge of −1. Methods can differ by half an eV or more on such a carrier, even on one structure.", "The following capture's numbers are only for information, and aren't settled, since one of its two states isn't counted as stable. At a charge of −1 the defect can capture an electron from the conduction-band bottom, which frees 4.70 eV. The atoms then move, by 3.2 amu^½ Å in mass-weighted distance, and give 1.50 eV to phonons, so the emission peaks at 3.21 eV. Of that relaxation, 0.39 eV is the correction for the cell's size, mostly for the ions' polarisation beyond it. The motion and its forces are only those within the cell. By the forces that set off that motion, the phonons' mean energy is 53 meV, and so the Huang–Rhys factor is 28. That makes the band 0.66 eV wide at half its height in the cold, and 0.76 eV at 300 K. The two states' parabolas cross 1.7 eV up, which is the classical barrier to capture without light. Any error in HSE06's gap passes into these energies. This capture is at the level (−1/−2), 0.96 eV above the valence-band top and 4.70 eV below the conduction-band bottom. That isn't among the levels above, since the state at a charge of −1 misses being stable by 0.14 eV where it comes nearest. In that state, with one unpaired electron and 65% of the atoms' spin on one O, it has 6 O at 2.23 to 2.43 Å, where Zr had 6 O at 2.10 Å.", "These further numbers aren't settled. A state at a charge of +1 isn't counted, since a carrier is held only weakly or loosely, and a distortion that wasn't calculated might trap it. If it is counted, then by HSE06's own states, at +4, +3, +2, +1, 0, −1 and −2, the metastable (+2/+1) lies 1.33 eV above the valence-band top, and the uncounted state at a charge of +1 misses being stable by 0.23 eV.", "HSE06 often makes so wide a gap too narrow, by a few tenths of an eV or, in the widest, by over 2 eV, so levels may lie further from one edge or both than is given, and one just inside the true gap may be missed.", "The remaining notes are on the crystal's structure and ground state.", "Learned potentials relaxed some other structures of this formula and put them higher, and DFT didn't calculate them, so one may still be lower."]}, "run_times": {"this_property": ["Our DFT code, r²SCAN single point (20 atoms, 36 k-points): 9 s on 4 vCPUs (Intel Xeon 6975P-C).", "Our DFT code, HSE06 single point with band energies (20 atoms, 24 k-points, bands at 5 k-points): 79 s on 16 vCPUs (Intel Xeon).", "Our DFT code, r²SCAN single point with band energies (20 atoms, 90 k-points, bands at 4 k-points): 9 s on 4 vCPUs (AMD EPYC 9R45).", "Our DFT code, r²SCAN DFPT Γ-point phonons, permittivity and Born charges with their ground state (20 atoms, 36 k-points, further k-points of its own for the field's response): 32 s on 16 vCPUs (AMD EPYC).", "pydefect, finite-size charge corrections, 64 runs: 2 to 5 s each on 4 vCPUs, summing to 2.6 min.", "Its runs, timed or not, include those on the perfect crystal, and the semilocal search for the defect's structures."]}}